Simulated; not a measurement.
{"formula": "SrYAgSe3", "space_group": "P2_1/m", "property": "lattice thermal conductivity", "of": {"temperature_K": 600}, "method": {"name": "the phonons' Boltzmann equation with three-phonon, four-phonon and isotope scattering, and wave-like tunnelling between branches, on forces from r²SCAN+rVV10", "program": "The DFT code, phono3py 4.13 and FourPhonon 1.3, with our own scripts for the force constants", "known_error": "In our test of r²SCAN near 300 K on 7 crystals with such strongly damped phonons, it was typically a factor of 1.4 from the measured value, and mostly too low."}, "notes": ["The crystal is taken as perfectly ordered, and any mixing of its elements on one kind of site, as in a solid solution, would usually lower the conductivity, and greatly if their masses differ widely.", "The conductivity is a mean over directions, for the perfect lattice as it is at 0 K, whether or not that survives to this temperature.", "The force constants were fitted to the forces in 118 randomly displaced supercells, with Born charges found by perturbation theory with r²SCAN.", "The strongest bonds set the cubic forces' share, which says little of a loosely held atom.", "The carriers' medians are weighted by the heat that each mode carries, and that of the free path needn't be the product of the other two. These medians follow whichever modes still carry the heat, so more scattering can raise them.", "Branches are counted from the lowest at each wavevector.", "The phonons' mesh has 735 wavevectors, and a listed mode's share of the heat is that of all its equivalent wavevectors together. The modes nearest Γ also stand for the longer waves that the mesh misses, so their shares, and those of the lowest frequencies, depend on the mesh. The four-phonon rates are sampled at random, so the lifetime and share of a mode that is scattered mostly that way can be far off.", "Tunnelling between branches is in the conductivity, and is left out of the shares of the heat and of the medians.", "An element's sites are numbered in the order in which the structure lists them.", "Wavevectors q are in the reciprocal axes of the conventional cell.", "The remaining notes are on the crystal's structure and ground state.", "r²SCAN+rVV10 puts Cu's and Ag's filled d levels too high, so such a compound's gap is typically 0.6 to 1.1 eV too narrow, and can close."], "caution": "Some of these results are doubtful; see the notes after them.", "values": {"conductivity_W_per_m_K": 0.81, "conductivity_by_axis_W_per_m_K": {"a": 0.72, "b": 1.1, "c": 0.63}, "principal_conductivities_W_per_m_K": [0.63, 0.74, 1.1], "isotopically_pure_conductivity_W_per_m_K": 0.81, "conductivity_in_100_nm_grains_W_per_m_K": 0.69, "conductivity_by_axis_within_one_100_nm_grain_W_per_m_K": {"a": 0.61, "b": 0.93, "c": 0.52}, "frequency_below_which_heat_is_carried_in_100_nm_grains_cm-1": {"50%": 38, "90%": 129}, "percent_of_heat_by_the_lowest_three_branches_in_100_nm_grains": 59, "lattice_thermal_diffusivity_mm2_per_s": 0.51, "isochoric_heat_capacity_MJ_per_m3_K": 1.58, "heat_carriers": {"median_free_path_nm": 11, "median_speed_km_per_s": 1.9, "median_lifetime_ps": 5.7, "percent_of_heat_capacity_that_carries_half_the_heat": 0.62}, "frequency_below_which_heat_is_carried_cm-1": {"50%": 31, "90%": 123}, "percent_of_heat_by_frequency_cm-1": {"0 to 20": 24, "20 to 40": 38, "40 to 60": 9, "60 to 80": 6, "80 to 100": 6, "100 to 120": 6, "120 to 140": 4, "140 to 160": 2, "160 to 180": 2, "over 180": 4}, "percent_of_heat_by_branch": {"1": 25, "2": 21, "3": 21, "4": 2, "5": 2, "6": 2, "7 to 36": 27}, "modes_that_carry_the_most_heat": [{"branch": 3, "at": "q = (0, 1/15, 0)", "equivalent_wavevectors": 2, "frequency_cm-1": 23, "speed_km_per_s": 4.1, "lifetime_ps": 21, "percent_of_heat": 4.0}, {"branch": 1, "at": "q = (1/7, 0, 0)", "equivalent_wavevectors": 2, "frequency_cm-1": 13, "speed_km_per_s": 2.1, "lifetime_ps": 63, "percent_of_heat": 3.3}, {"branch": 3, "at": "q = (0, 1/15, 1/7)", "equivalent_wavevectors": 4, "frequency_cm-1": 30, "speed_km_per_s": 3.8, "lifetime_ps": 9.5, "percent_of_heat": 2.6}, {"branch": 1, "at": "q = (0, 0, 1/7)", "equivalent_wavevectors": 2, "frequency_cm-1": 10, "speed_km_per_s": 2.0, "lifetime_ps": 57, "percent_of_heat": 2.5}, {"branch": 3, "at": "q = (1/7, 0, 0)", "equivalent_wavevectors": 2, "frequency_cm-1": 19, "speed_km_per_s": 2.9, "lifetime_ps": 22, "percent_of_heat": 2.3}, {"branch": 1, "at": "q = (1/7, 1/15, 0)", "equivalent_wavevectors": 4, "frequency_cm-1": 16, "speed_km_per_s": 1.9, "lifetime_ps": 31, "percent_of_heat": 2.2}, {"branch": 1, "at": "q = (0, 1/15, 0)", "equivalent_wavevectors": 2, "frequency_cm-1": 12, "speed_km_per_s": 2.1, "lifetime_ps": 44, "percent_of_heat": 2.2}, {"branch": 3, "at": "q = (1/7, 0, −1/7)", "equivalent_wavevectors": 2, "frequency_cm-1": 25, "speed_km_per_s": 3.5, "lifetime_ps": 16, "percent_of_heat": 2.2}], "heat_capacity_weighted_anharmonic_linewidth_percent_of_frequency": 7.1, "that_linewidth_without_four_phonon_scattering_percent": 4.7, "cubic_forces_at_classical_thermal_displacements_percent_of_harmonic": 29, "four_phonon_percent_of_heat_carrying_phonons_scattering": 16, "tunnelling_percent_of_conductivity": 28}, "structure": {"cell": {"a": 8.379, "b": 4.149, "c": 9.244, "beta": 104.37}, "sites": [["Ag", "2e", 0.0893, 0.25, 0.0845], ["Sr", "2e", 0.2002, 0.25, 0.7439], ["Y", "2e", 0.6772, 0.25, 0.6649], ["Se", "2e", 0.0963, 0.25, 0.3713], ["Se", "2e", 0.5617, 0.25, 0.3439], ["Se", "2e", 0.7388, 0.25, 0.9836]], "relaxed_in": "r²SCAN+rVV10", "starting_structure": "a calculated one from the Open Quantum Materials Database"}, "ground_state": {"method": "r²SCAN+rVV10", "program": "dft", "energy_above_hull_meV_per_atom": 0, "magnetic_order": "none"}, "notes_on_the_results": {"notes": ["The direction of the lowest principal value lies 9° from c.", "The conductivity would be 16% higher without four-phonon scattering, and unchanged in the relaxation-time approximation.", "Our own correction for the longest sound waves, which phono3py's mesh samples poorly, gives 11% of the conductivity.", "The grains' walls are taken to scatter every phonon. The conductivity in grains includes 0.23 W/(m K) of tunnelling, which was calculated again with the walls' scattering added to the modes' widths. The values by axis within one grain include tunnelling.", "Tunnelling isn't calculated again for the mean values without four-phonon scattering and with one isotope of each element, but is held at 0.22 W/(m K).", "By the fitted force constants, the lowest optical mode at Γ is 46 cm⁻¹, moving the atoms mostly along a, with 44% of its kinetic energy on Ag, 32% on Se (16% on Se3) and 16% on Sr; and the lowest mode of the waves that double the cell, at q = (1/2, 0, 1/2), is 21 cm⁻¹, with 43% of its kinetic energy on Se (27% on Se3 and 11% on Se2), 40% on Ag and 13% on Y. Under 40 cm⁻¹ the fit can be off by tens of cm⁻¹, and can hide a weak instability. A mode can be low because its atoms are heavy, so these shares needn't show which atom is held most loosely.", "At 600 K its phonons are strongly damped. Heat then also shifts their frequencies, which is left out, and can change the value by a third or more.", "A separate calculation of its harmonic spectrum, by frozen waves, found no imaginary mode at its own wavevectors.", "The remaining notes are on the crystal's structure and ground state.", "The crystal's relaxation moved far from the starting structure."]}, "run_times": {"this_property": ["Drawing of randomly displaced supercells: 1 s on 4 vCPUs (AMD EPYC).", "r²SCAN+rVV10 single point, 122 runs: from 7 s (36 atoms, 2×2×2 k-mesh) to 73 s (60 atoms, 18 k-points) on 16 vCPUs, summing to 50 min.", "r²SCAN DFPT permittivity and Born charges with their ground state (12 atoms, 72 k-points, further k-points of its own for the field's response): 92 s on 16 vCPUs (AMD EPYC).", "phono3py and FourPhonon, phonon Boltzmann transport with three-phonon scattering and randomly sampled four-phonon processes, after a fit of force constants to given forces (12 atoms, 735 three-phonon q-points): 4.2 min on 16 vCPUs (AMD EPYC).", "Together these used 15 vCPU-hours."]}}